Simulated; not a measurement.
{"formula": "Rh2MnGe", "space_group": "P4/mmm", "property": "optical response and colour of a metal", "method": {"name": "r²SCAN", "program": "dft", "known_error": "In our tests on 21 metals, its reflectance near 633 nm missed the measured one by 4 percentage points in the median, but by 19 to 28 in copper, TiN and AuAl₂, and in an earlier test by 38 in VN."}, "notes": ["The spectrum is that of independent particles, without local fields or spin–orbit coupling. The free electrons' damping isn't calculated, but taken as 0.1 eV. The transitions between bands are smeared by 0.1 eV, and their lifetimes, which would smooth peaks and dips, are left out.", "A reflectance is a flat surface's at normal incidence, and the colour is that of its mirror reflection in daylight. They and ε are means over polarisations. The film is free-standing and has that mean ε, and the sunlight is AM1.5G. The sphere is far smaller than the wavelength, and a value for a range is a mean over photon energy. The dip is the lowest clear local minimum from 390 to 750 nm, and its place is only rough.", "These are the figures of the magnetic order that is given, and can change much with that order. The plasma energy and colour can be far off if the moments are false.", "The lowest plasmon is taken as the first energy at which ε₁ rises through zero with an ε₂ under 2, or under 5 if that zero is sharp. The strongest peak of energy loss can lie far higher. Over 8 eV ε₁ often grazes zero, so the plasmon can be many eV wide, and another zero could have counted. Its energy hasn't been tested against measurement.", "The remaining notes are on the crystal's structure and ground state.", "r²SCAN can give a metal moments that are too large, or that the real one lacks, and can choose the wrong order."], "values": {"unscreened_plasma_energy_of_free_electrons_eV": 3.33, "least_unscreened_plasma_energy_over_polarisations_eV": 2.62, "polarisation_of_plasmon_and_onset": "along c", "lowest_plasmon_eV": 15.49, "interband_onset_eV": null, "reflectance_percent": {"450 nm": 47, "550 nm": 44, "633 nm": 47, "650 nm": 48}, "permittivity_at_633_nm": {"ε1": 4.2, "ε2": 17}, "dip_in_reflectance": {"wavelength_nm": 570, "reflectance_percent": 44}, "interband_ε2": {"0.5 eV": 40, "0.75 eV": 36, "1 eV": 38, "1.25 eV": 28, "1.5 eV": 22, "2 eV": 16, "3 eV": 18, "5 eV": 11}, "colour_CIELAB": {"L*": 73, "a*": 2, "b*": -3, "C*": 3}, "sunlight_absorbed_by_an_opaque_piece_percent": 47, "daylight_through_a_10_nm_film_percent": 28, "width_of_hyperbolic_range_eV": 0.0, "absorption_of_a_small_sphere_in_water_um2_per_um3": {"400 to 700 nm": 12, "700 to 1350 nm": 5.4}, "mean_interband_ε2_from_800_to_2500_nm": 33}, "structure": {"cell": {"a": 4.159, "c": 3.21}, "sites": [["Rh", "2e", 0, 0.5, 0.5], ["Mn", "1a", 0, 0, 0], ["Ge", "1c", 0.5, 0.5, 0]], "relaxed_in": "r²SCAN", "starting_structure": "a calculated one from the Open Quantum Materials Database"}, "ground_state": {"method": "r²SCAN", "program": "dft", "energy_above_hull_meV_per_atom": 62, "magnetic_order": "ferromagnetic"}, "notes_on_the_results": {"notes": ["The free electrons' plasma energy is 3.33 eV (2.6 across c and 4.4 along c). The plasmon is given for light polarised along c, where the crystal conducts best. That polarisation's ε₁ first rises through zero at 1.83 eV, but with an ε₂ of 14 that is too damped to count as a plasmon. The lowest zero that is sharp, or has little loss, is the plasmon at 15.49 eV.", "For light polarised along c, the ε₂ of the transitions between bands is already over 1 at 0.3 eV, the lowest energy that is looked at, so no onset is given. A clear window, in which it stays under 1 just above the plasmon, is looked for only where the plasmon lies under 5 eV.", "At 633 nm, depending on the polarisation, it reflects 49% across c and 42% along c, a contrast of 7 points.", "The absorption of a small sphere of it in water has no strong, clear peak between 0.5 and 5 eV, but rises to 42 μm² per μm³ by 5 eV. The sphere's plasmon needs ε₁ near −3.5 and a small ε₂.", "From 0.35 eV to 1.83 eV, ε₁ is negative for one polarisation and positive for another, and that is the widest of several such stretches. But to count as hyperbolic it has to be larger in size than ε₂ in both, and no such range is 0.05 eV wide. Within that stretch it comes nearest at 0.67 eV, where ε is 15 + 41i across c and −13 + 37i along c.", "The remaining notes are on the crystal's structure and ground state.", "The crystal lies 62 meV per atom above another structure of this formula, one from the Materials Project in space group Fm-3m."]}, "run_times": {"this_property": ["r²SCAN single point with independent-particle optics (4 atoms, 3,584 k-points, 896-point k-mesh for the optics, 69 bands, k·p interpolation between the k-points, spin-polarised): 99 s on 4 vCPUs (Intel Xeon)."]}}